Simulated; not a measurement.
{"formula": "VFeIr6", "space_group": "P4/mmm", "property": "relaxed structure and formation energy", "method": {"name": "r²SCAN", "program": "dft", "known_error": "On magnetic metals in our tests, it missed measured formation enthalpies by 0.08 eV per atom and volumes by 2% on average. Its competing phases and elements may have used any of our builds. Put on one zero, their energies agreed within 0.13 meV per atom in nine of ten, but about one magnetic run in fifty ended in another state."}, "notes": ["A learned potential took the relaxation's first steps, and DFT finished it. No distortion of lower symmetry was looked for, except any that an order of spins or orbitals brings, so the crystal may be unstable against one.", "The values with spin–orbit coupling rest on a further run, with no atom moved and the spins started along c. All the others leave it out.", "The hull is built from a list of measured and predicted phases of these elements, in the same method. Most of those were relaxed by a learned potential and then loosely by DFT, which in a few left the potential's cell as it was.", "In our tests the cohesive energies of 22 transition metals missed by 0.4 eV per atom on average, and a compound carries its elements' errors in proportion.", "The states at the Fermi level are averaged over about 0.1 eV.", "A label such as Ir1 counts that element's sites, in the structure's order.", "The formation energy is relative to bcc V, ferromagnetic bcc Fe and fcc Ir.", "Our list of phases has no other structure of this formula, so none was compared.", "r²SCAN puts the magnetic metals Cr, Fe and Co too low in energy beside many of their compounds, so one that has been made can seem unstable, most of all where that element is among its competing phases. In our tests, the formation energies of CoSb, Co₂P, Zr₂Co, HfCo₂, FeGe, FeSi and Cr₃Si lay about 0.1 to 0.2 eV per atom above measured ones, but those of Pt's alloys with Cr or Fe (CrPt₃, FePt, FePt₃ and Fe₃Pt) lay about as far below.", "r²SCAN can give a metal moments that are too large, or that the real one lacks, and can choose the wrong order."], "structure": {"cell": {"a": 3.806, "c": 7.628}, "sites": [["V", "1a", 0, 0, 0], ["Fe", "1b", 0, 0, 0.5], ["Ir", "1c", 0.5, 0.5, 0], ["Ir", "1d", 0.5, 0.5, 0.5], ["Ir", "4i", 0, 0.5, 0.2463]], "relaxed_in": "r²SCAN", "before_relaxation": {"source": "a calculated one from the Alexandria database", "space_group": "P4/mmm", "cell": {"a": 3.832, "c": 7.671}, "sites": [["V", "1a", 0, 0, 0], ["Fe", "1b", 0, 0, 0.5], ["Ir", "1c", 0.5, 0.5, 0], ["Ir", "1d", 0.5, 0.5, 0.5], ["Ir", "4i", 0, 0.5, 0.2475]]}}, "values": {"formation_energy_eV_per_atom": -0.324, "energy_above_hull_meV_per_atom": 10, "cohesive_energy_eV_per_atom": 6.83, "band_gap_eV": 0.0, "states_at_fermi_level_per_eV_per_atom": 0.86, "unenhanced_sommerfeld_coefficient_mJ_per_K2_per_mol_of_atoms": 2.03, "density_g_per_cm3": 18.93, "volume_Å3_per_atom": 13.81, "magnetic_order": "antiferromagnetic", "kind_of_order_is_decided_in_this_method": true, "net_moment_μB_per_formula_unit": 0.0, "formation_energy_with_spin_orbit_eV_per_atom": -0.327, "band_gap_with_spin_orbit_eV": 0.0, "states_at_fermi_level_with_spin_orbit_per_eV_per_atom": 0.84, "dimensions_of_bonding": 3, "is_polar": false, "nearest_neighbours_Å": {"Ir–Ir": 2.67, "V–Ir": 2.67, "Fe–Ir": 2.69}, "neighbours": {"V": "12 Ir (8 at 2.67 and 4 at 2.69 Å) [cuboctahedron]", "Fe": "12 Ir (4 at 2.69 and 8 at 2.71 Å) [cuboctahedron]", "Ir1": "8 Ir at 2.67 Å and 4 V at 2.69 Å [cuboctahedron]", "Ir2": "4 Fe at 2.69 Å and 8 Ir at 2.71 Å [cuboctahedron]", "Ir3": "2 V at 2.67 Å, 8 Ir (2 at 2.67, 4 at 2.69 and 2 at 2.71 Å) and 2 Fe at 2.71 Å [cuboctahedron]"}, "shortest_distances_of_other_pairs_Å": {"V–V": 3.81, "Fe–Fe": 3.81, "V–Fe": 3.81}, "lowest_mixture_of_other_formulas": [{"formula": "VIr3", "space_group": "P6_3/mmc", "share_of_atoms": 0.5, "formation_energy_eV_per_atom": -0.554, "structure_is_from": "the Materials Project"}, {"formula": "FeIr7", "space_group": "Fm-3m", "share_of_atoms": 0.333, "formation_energy_eV_per_atom": -0.071, "structure_is_from": "Alexandria"}, {"formula": "FeIr", "space_group": "Pm-3m", "share_of_atoms": 0.167, "formation_energy_eV_per_atom": -0.2, "structure_is_by_analogy": true}], "energy_above_that_mixture_meV_per_atom": 10}, "notes_on_the_results": {"notes": ["The VIr₃ in the mixture lies 19 meV per atom below a measured form, which is in space group Pm-3m (COD 1538096)."]}, "run_times": {"relaxation_and_ground_state": ["The learned potential PET-OMat, first guess at the structure, which DFT may not use (8 atoms): 7 s on 4 vCPUs (Intel Xeon).", "r²SCAN single point, 10 runs: from 9 s (8 atoms, 72 k-points, spin-polarised) to 53 s (16 atoms, 200 k-points, spin-polarised, light settings) on 4 vCPUs (AMD EPYC), summing to 4.4 min.", "r²SCAN single point, 4 runs (16 atoms, spin-polarised): from 13 s (192 k-points, light settings) to 22 s (400 k-points) on 16 vCPUs (AMD EPYC), summing to 63 s.", "r²SCAN relaxation, 3 runs (spin-polarised): from 10 s (8 atoms, 384 k-points, 4 steps) to 26 s (16 atoms, 192 k-points, 4 steps) on 16 vCPUs (AMD EPYC), summing to 48 s.", "r²SCAN single point with band energies (16 atoms, 400 k-points, bands at 164 k-points, spin-polarised): 41 s on 16 vCPUs (AMD EPYC).", "r²SCAN single point with density of states (16 atoms, 80 k-points, 640-point k-mesh for the density of states, spin-polarised): 28 s on 16 vCPUs (AMD EPYC).", "r²SCAN+SOC single point with density of states (16 atoms, 80 k-points, 640-point k-mesh for the density of states): 77 s on 16 vCPUs (AMD EPYC).", "Together these used 87 vCPU-minutes."]}}